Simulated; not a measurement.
{"formula": "Cs2Cu2Si8O19", "space_group": "P2_1/m", "property": "band gap", "method": {"name": "HSE06, without phonons or spin–orbit coupling", "program": "dft", "known_error": "In our tests on nine magnetic oxides of copper, HSE06's gap was always wider than the measured one, by 1.4 eV on average."}, "notes": ["Excitations within a partly filled d shell can absorb light far below this gap.", "Coordinates of k are in the reciprocal axes of the conventional cell.", "The remaining notes are on the crystal's structure and ground state.", "r²SCAN can choose the wrong magnetic order, or give one to a crystal that really has none."], "structure": {"cell": {"a": 9.97, "b": 8.514, "c": 11.724, "beta": 94.79}, "sites": [["Cs", "2e", 0.0102, 0.25, 0.5469], ["Cs", "2e", 0.403, 0.25, 0.0211], ["Cu", "4f", 0.3498, 0.0072, 0.5156], ["Si", "4f", 0.0569, 0.0654, 0.8852], ["Si", "4f", 0.171, 0.0693, 0.2808], ["Si", "4f", 0.2971, 0.5639, 0.767], ["Si", "4f", 0.4364, 0.5662, 0.2642], ["O", "2a", 0, 0, 0], ["O", "2e", 0.0914, 0.25, 0.9019], ["O", "2e", 0.1257, 0.25, 0.2516], ["O", "2e", 0.5989, 0.25, 0.7569], ["O", "2e", 0.6698, 0.25, 0.2211], ["O", "4f", 0.051, 0.5427, 0.223], ["O", "4f", 0.1967, 0.522, 0.8661], ["O", "4f", 0.194, 0.0298, 0.4128], ["O", "4f", 0.2438, 0.5052, 0.6433], ["O", "4f", 0.3061, 0.0349, 0.2131], ["O", "4f", 0.4408, 0.0215, 0.8137], ["O", "4f", 0.4754, 0.5217, 0.3962]], "relaxed_in": "r²SCAN", "starting_structure": "a calculated one from the Materials Project"}, "values": {"band_gap_eV": 4.69, "gap_type": "indirect, but nearly direct", "valence_top_at": "zone-boundary point k = (0, 0, 0.5)", "conduction_bottom_at": "zone-boundary point k = (0.5, 0, −0.5)", "least_direct_gap_eV": 4.7, "least_direct_gap_at": "zone-boundary point k = (0.5, 0, −0.5)", "sizes_of_the_largest_moments_within_atomic_spheres_μB": {"Cu": 0.77}}, "ground_state": {"method": "r²SCAN", "program": "dft", "energy_above_hull_meV_per_atom": 0, "band_gap_eV": 2.2, "magnetic_order": "antiferromagnetic"}, "run_times": {"this_property": ["HSE06 single point with band energies (62 atoms, 8 k-points, bands at 4 k-points, spin-polarised): 2.1 min on 32 vCPUs (AMD EPYC)."]}}